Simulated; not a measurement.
{"series": "Ions by the loss of X from Sb(OiPr)X2, in the gas", "what_changes": "the ligand X", "about": "These values are gathered from the members' own records, and the series may have further members that aren't given here. A pair of members is compared in the methods that have both. The methods disagree on it if two put it in opposite orders, each by more than any stated margin, and it's otherwise too close to tell if one is within that margin. Signs are counted likewise. A percentage is null where the mean size is within the margin. Agreement between methods doesn't show that they're right.", "quantities": [{"quantity": "the threshold at 0 K of dissociative attachment, with the electron on what is lost, in eV", "methods_and_checks": ["A threshold is the least energy that an electron has to bring for the parts at rest, with no barrier or resonance calculated, and a negative one means that the step gives out energy. Single points in PySCF, in a triple-zeta basis with diffuse functions (quadruple zeta for CCSD(T)), on ωB97X-D3(BJ) structures, with a shared spin–orbit shift and, unless the value is vertical, zero-point energy. A member may never have been made. Each ion has the lowest form that any start reached. Other isomers weren't searched for, and may lie lower. Thresholds of attachment aren't checked against measurements."], "members": [{"member": "e⁻ + SbH2(OiPr) → SbH(OiPr) + H⁻ (X = H)", "ωB97M-V": 1.93, "PBE0-D3(BJ)": 2.03, "r²SCAN-D4": 1.94, "B2GP-PLYP-D3(BJ)": 2.12, "CCSD(T)": 2.0}, {"member": "e⁻ + SbMe2(OiPr) → SbMe(OiPr) + CH3⁻ (X = Me)", "ωB97M-V": 2.46, "PBE0-D3(BJ)": 2.53, "r²SCAN-D4": 2.41, "B2GP-PLYP-D3(BJ)": 2.49, "CCSD(T)": 2.45}, {"member": "e⁻ + SbCl2(OiPr) → SbCl(OiPr) + Cl⁻ (X = Cl)", "ωB97M-V": -0.03, "PBE0-D3(BJ)": 0.03, "r²SCAN-D4": 0.01, "B2GP-PLYP-D3(BJ)": 0.02, "CCSD(T)": 0.05}], "agreement": {"margin": 0.05, "all methods": {"on_each_member's_sign": {"agree": 2, "disagree": 0, "too_close_to_tell": 1}, "on_each_pair's_order": {"agree": 3, "disagree": 0}}, "PBE0-D3(BJ) against ωB97M-V": {"on_each_member's_sign": {"agree": 2, "disagree": 0, "too_close_to_tell": 1}, "on_each_pair's_order": {"agree": 3, "disagree": 0}, "mean_difference": 0.0767, "mean_absolute_difference_as_percent_of_the_mean_size": 5.2, "mean_absolute_difference_in_changes_between_members_as_percent_of_their_mean_size": 1.6}, "r²SCAN-D4 against ωB97M-V": {"on_each_member's_sign": {"agree": 2, "disagree": 0, "too_close_to_tell": 1}, "on_each_pair's_order": {"agree": 3, "disagree": 0}, "mean_difference": 0.0, "mean_absolute_difference_as_percent_of_the_mean_size": 2.3, "mean_absolute_difference_in_changes_between_members_as_percent_of_their_mean_size": 3.6}, "B2GP-PLYP-D3(BJ) against ωB97M-V": {"on_each_member's_sign": {"agree": 2, "disagree": 0, "too_close_to_tell": 1}, "on_each_pair's_order": {"agree": 3, "disagree": 0}, "mean_difference": 0.09, "mean_absolute_difference_as_percent_of_the_mean_size": 6.1, "mean_absolute_difference_in_changes_between_members_as_percent_of_their_mean_size": 6.4}, "CCSD(T) against ωB97M-V": {"on_each_member's_sign": {"agree": 2, "disagree": 0, "too_close_to_tell": 1}, "on_each_pair's_order": {"agree": 3, "disagree": 0}, "mean_difference": 0.0467, "mean_absolute_difference_as_percent_of_the_mean_size": 3.6, "mean_absolute_difference_in_changes_between_members_as_percent_of_their_mean_size": 3.6}}}, {"quantity": "the threshold at 0 K of dissociative ionisation, in eV", "methods_and_checks": ["A threshold is the least energy that an electron has to bring for the parts at rest, with no barrier or resonance calculated, and a negative one means that the step gives out energy. Single points in PySCF, in a triple-zeta basis with diffuse functions (quadruple zeta for CCSD(T)), on ωB97X-D3(BJ) structures, with a shared spin–orbit shift and, unless the value is vertical, zero-point energy. A member may never have been made. Each ion has the lowest form that any start reached. Other isomers weren't searched for, and may lie lower. The check that follows covers only the members that are marked as within it. On 16 measured thresholds of dissociative ionisation (of halomethanes, three hydrides and three carbonyls), ωB97M-V is off by a mean of 0.25 eV (2.1%), which passes the limit of 3% that was set beforehand, as do its trends."], "members": [{"member": "e⁻ + SbMe2(OiPr) → SbMe(OiPr)⁺ + CH3 + 2 e⁻ (X = Me)", "ωB97M-V": 9.55, "PBE0-D3(BJ)": 9.48, "r²SCAN-D4": 9.32, "B2GP-PLYP-D3(BJ)": 9.41, "CCSD(T)": 9.52}, {"member": "e⁻ + SbCl2(OiPr) → SbCl(OiPr)⁺ + Cl + 2 e⁻ (X = Cl)", "ωB97M-V": 11.01, "PBE0-D3(BJ)": 10.99, "r²SCAN-D4": 10.98, "B2GP-PLYP-D3(BJ)": 10.88, "CCSD(T)": 10.96}], "agreement": {"margin": 0.05, "all methods": {"on_each_member's_sign": {"agree": 2, "disagree": 0}, "on_each_pair's_order": {"agree": 1, "disagree": 0}}, "PBE0-D3(BJ) against ωB97M-V": {"on_each_member's_sign": {"agree": 2, "disagree": 0}, "on_each_pair's_order": {"agree": 1, "disagree": 0}, "mean_difference": -0.045, "mean_absolute_difference_as_percent_of_the_mean_size": 0.4, "mean_absolute_difference_in_changes_between_members_as_percent_of_their_mean_size": 3.4}, "r²SCAN-D4 against ωB97M-V": {"on_each_member's_sign": {"agree": 2, "disagree": 0}, "on_each_pair's_order": {"agree": 1, "disagree": 0}, "mean_difference": -0.13, "mean_absolute_difference_as_percent_of_the_mean_size": 1.3, "mean_absolute_difference_in_changes_between_members_as_percent_of_their_mean_size": 13.7}, "B2GP-PLYP-D3(BJ) against ωB97M-V": {"on_each_member's_sign": {"agree": 2, "disagree": 0}, "on_each_pair's_order": {"agree": 1, "disagree": 0}, "mean_difference": -0.135, "mean_absolute_difference_as_percent_of_the_mean_size": 1.3, "mean_absolute_difference_in_changes_between_members_as_percent_of_their_mean_size": 0.7}, "CCSD(T) against ωB97M-V": {"on_each_member's_sign": {"agree": 2, "disagree": 0}, "on_each_pair's_order": {"agree": 1, "disagree": 0}, "mean_difference": -0.04, "mean_absolute_difference_as_percent_of_the_mean_size": 0.4, "mean_absolute_difference_in_changes_between_members_as_percent_of_their_mean_size": 1.4}}}, {"quantity": "the threshold at 0 K of dissociative attachment, with the electron on what remains, in eV", "methods_and_checks": ["A threshold is the least energy that an electron has to bring for the parts at rest, with no barrier or resonance calculated, and a negative one means that the step gives out energy. Single points in PySCF, in a triple-zeta basis with diffuse functions (quadruple zeta for CCSD(T)), on ωB97X-D3(BJ) structures, with a shared spin–orbit shift and, unless the value is vertical, zero-point energy. A member may never have been made. Each ion has the lowest form that any start reached. Other isomers weren't searched for, and may lie lower. Thresholds of attachment aren't checked against measurements."], "members": [{"member": "e⁻ + SbMe2(OiPr) → SbMe(OiPr)⁻ + CH3 (X = Me)", "ωB97M-V": 1.49, "PBE0-D3(BJ)": 1.5, "r²SCAN-D4": 1.37, "B2GP-PLYP-D3(BJ)": 1.48, "CCSD(T)": 1.44}, {"member": "e⁻ + SbCl2(OiPr) → SbCl(OiPr)⁻ + Cl (X = Cl)", "ωB97M-V": 2.0, "PBE0-D3(BJ)": 2.08, "r²SCAN-D4": 2.16, "B2GP-PLYP-D3(BJ)": 2.05, "CCSD(T)": 2.0}], "agreement": {"margin": 0.05, "all methods": {"on_each_member's_sign": {"agree": 2, "disagree": 0}, "on_each_pair's_order": {"agree": 1, "disagree": 0}}, "PBE0-D3(BJ) against ωB97M-V": {"on_each_member's_sign": {"agree": 2, "disagree": 0}, "on_each_pair's_order": {"agree": 1, "disagree": 0}, "mean_difference": 0.045, "mean_absolute_difference_as_percent_of_the_mean_size": 2.6, "mean_absolute_difference_in_changes_between_members_as_percent_of_their_mean_size": 13.7}, "r²SCAN-D4 against ωB97M-V": {"on_each_member's_sign": {"agree": 2, "disagree": 0}, "on_each_pair's_order": {"agree": 1, "disagree": 0}, "mean_difference": 0.02, "mean_absolute_difference_as_percent_of_the_mean_size": 8.0, "mean_absolute_difference_in_changes_between_members_as_percent_of_their_mean_size": 54.9}, "B2GP-PLYP-D3(BJ) against ωB97M-V": {"on_each_member's_sign": {"agree": 2, "disagree": 0}, "on_each_pair's_order": {"agree": 1, "disagree": 0}, "mean_difference": 0.02, "mean_absolute_difference_as_percent_of_the_mean_size": 1.7, "mean_absolute_difference_in_changes_between_members_as_percent_of_their_mean_size": 11.8}, "CCSD(T) against ωB97M-V": {"on_each_member's_sign": {"agree": 2, "disagree": 0}, "on_each_pair's_order": {"agree": 1, "disagree": 0}, "mean_difference": -0.025, "mean_absolute_difference_as_percent_of_the_mean_size": 1.4, "mean_absolute_difference_in_changes_between_members_as_percent_of_their_mean_size": 9.8}}}]}